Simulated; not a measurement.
{"formula": "BeF2", "space_group": "P4_12_12", "property": "refractive index and optical absorption", "method": {"name": "r²SCAN by independent particles, moved to HSE06's gap, without excitons, local fields, phonons or spin–orbit coupling", "program": "dft", "known_error": "In our tests on 54 crystals with direct gaps over 1.2 eV, it missed the refractive index measured below the gap by 3% on average, while Abbe numbers were about a quarter too high, and absorption near the edge was often only half the measured."}, "notes": ["The onsets rest on HSE06's gap, which is too narrow in such halides, and leave out excitons, which lower a real edge and so take back part of that error. In our tests on five, that gap lay from 1.5 eV under the measured edge of absorption to 0.3 above it.", "The remaining notes are on the crystal's structure and ground state.", "The gap of a halide in r²SCAN is typically 25 to 35% too narrow, by our tests."], "caution": "The crystal's structure or ground state is in some doubt; see the notes after the results.", "structure": {"cell": {"a": 4.695, "c": 6.354}, "sites": [["Be", "4a", 0.1845, 0.1845, 0], ["F", "8b", 0.132, 0.7669, 0.4431]], "relaxed_in": "r²SCAN", "starting_structure": "a calculated one from the Materials Cloud three-dimensional crystals database, as copied in the data set Massive Atomic Diversity"}, "values": {"refractive_index_at_long_wavelengths": 1.31, "electronic_permittivity": 1.71, "refractive_index_at_589_nm": 1.31, "birefringence_at_long_wavelengths": 0.001, "birefringence_at_589_nm": 0.001, "abbe_number": 150, "onset_of_direct_absorption_at_1_per_μm_eV": 11.32, "onset_above_band_gap_eV": 0.65, "onset_of_direct_absorption_at_10_per_μm_eV": 11.65, "direct_absorption_at_589_nm_per_μm": 0, "efficiency_of_an_ideal_solar_cell_0.5_μm_thick_by_direct_absorption_percent": 0.0}, "measured": ["Measured on BeF2 (amorphous): refractive index 1.275 (at 589 nm).", "Measured on BeF2 (amorphous, glass): refractive index 1.27 (at 589 nm)."], "ground_state": {"method": "r²SCAN", "program": "dft", "energy_above_hull_meV_per_atom": 6, "magnetic_order": "none"}, "notes_on_the_results": {"notes": ["Every transition is moved up by 1.45 eV, which makes the least direct gap 10.67 eV, as in HSE06. That is also its band gap.", "The transition across r²SCAN's least direct gap, at Γ, is forbidden or nearly so: its Kane energy 2|p|²/m is under 0.01 eV. The first transition at that point whose mean Kane energy is 1 eV or more lies 0.66 eV higher.", "Direct absorption that is under 1 per μm, but can still matter in a thick piece, begins at the least direct gap of 10.67 eV.", "The polarisations' onsets lie close together: their spread, from where one reaches 1 per μm to where all do, is 0.04 eV.", "Up to 18 eV, the mean ε₂, smoothed by 0.1 eV, has a peak of 1.3 at 16.9 eV.", "The remaining notes are on the crystal's structure and ground state.", "The crystal lies 6 meV per atom above another structure of this formula, a measured one (COD 4324085) in space group P3_121."]}, "run_times": {"this_property": ["HSE06 single point (12 atoms, 32 k-points): 5 s on 16 vCPUs (AMD EPYC).", "r²SCAN single point with independent-particle optics (12 atoms, 108 k-points, 74 bands, k·p interpolation between the k-points): 23 s on 4 vCPUs (AMD EPYC).", "r²SCAN single point with independent-particle optics (12 atoms, 108 k-points, 1 k-point for the optics, 29 empty bands): 9 s on 4 vCPUs (AMD EPYC).", "Together these used 3.5 vCPU-minutes."]}}